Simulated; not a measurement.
{"formula": "La2Pd4Sn3Sb", "space_group": "P-4m2", "property": "orbital make-up of the electronic states", "method": {"name": "r²SCAN, with Löwdin's projections of the states", "program": "our DFT code", "known_error": "In our tests on 61 crystals, our DFT code and VASP agreed within 0.05 eV on a centre and 1 point on a share nine times in ten, but another choice of orbitals often changes a share by 10 to 60% of itself, and typically moves a centre by 0.1 eV, or by 0.3 for an early metal's d and 0.7 for a metal's p."}, "notes": ["Our DFT code projects the states on free atoms' orbitals, made orthogonal by Löwdin's method, and our own script averages over energy, so counts and shares are approximate.", "A shell's centre is the mean energy of the middle 80% of its filled states, over all its element's atoms, and its marks are the means around their 10% and 90% points. Its count includes its share of the bonds, so a formally empty shell has one too.", "Energies are from the Fermi level, and states are counted down to −12 eV, or −17 for La 5d, Sn 5s, Sn 5p, Sb 5s and Sb 5p. A shell may have gaps between its marks, so its centre is a mean and needn't be a level. Weight in a distant band can pull a mark far out, and the centre too.", "Densities of states are of both spins, and are converged to about 5%, except beside narrow peaks and in dips. Those at the Fermi level are averaged over about 0.1 eV, so beside a steep edge they take in its tail.", "The rest of the states lies in shells that aren't named, such as most elements' outer s, or in no orbital, as between the atoms. Most metals' empty p shells aren't projected on, so their neighbours' counts and shares take in part of that weight.", "The d shell of La is wide enough to take in part of the neighbours' states, so its weight in the filled states and at the Fermi level can be too high.", "The f shell of La is empty in the free atom, so its count is mixed in from other states, and its weight in the filled states and at the Fermi level depends much on the projection.", "These states are calculated without spin–orbit coupling, which would split Sb 5p and Sn 5p."], "values": {"filled_shells": {"La 5d": {"electrons_per_atom": 2.0, "centre_eV": -2.23, "lower_mark_eV": -6.7, "upper_mark_eV": -0.3}, "La 4f": {"electrons_per_atom": 0.2, "centre_eV": -1.69, "lower_mark_eV": -4.7, "upper_mark_eV": -0.2}, "Pd 4d": {"electrons_per_atom": 9.3, "centre_eV": -3.4, "lower_mark_eV": -4.7, "upper_mark_eV": -2.0}, "Sn 5s": {"electrons_per_atom": 1.4, "centre_eV": -7.65, "lower_mark_eV": -8.8, "upper_mark_eV": -2.3}, "Sn 5p": {"electrons_per_atom": 2.7, "centre_eV": -2.82, "lower_mark_eV": -5.1, "upper_mark_eV": -0.5}, "Sb 5s": {"electrons_per_atom": 1.6, "centre_eV": -9.98, "lower_mark_eV": -11.3, "upper_mark_eV": -3.6}, "Sb 5p": {"electrons_per_atom": 3.4, "centre_eV": -3.69, "lower_mark_eV": -6.5, "upper_mark_eV": -0.9}}, "states_at_the_fermi_level_per_eV_per_atom": 0.58, "mean_states_per_eV_per_atom_in_ranges_from_the_fermi_level": {"−1.5 to 0 eV": 0.55, "−0.3 to 0 eV": 0.54, "0 to 0.3 eV": 0.54, "0 to 1.5 eV": 0.45}, "shares_at_the_fermi_level_percent": {"La 5d": 30, "Sn 5p": 28, "Pd 4d": 20, "Sb 5p": 6, "La 4f": 4, "Sn 5s": 4, "Sb 5s": 2, "the rest": 6}, "states_at_the_fermi_level_per_eV_per_atom_of_its_element": {"La 5d": 0.86, "La 4f": 0.12, "Pd 4d": 0.29, "Sn 5s": 0.075, "Sn 5p": 0.53, "Sb 5s": 0.095, "Sb 5p": 0.35}}, "structure": {"cell": {"a": 4.665, "c": 10.514}, "sites": [["La", "2g", 0, 0.5, 0.2441], ["Pd", "1a", 0, 0, 0], ["Pd", "1b", 0.5, 0.5, 0], ["Pd", "2g", 0, 0.5, 0.6265], ["Sn", "1c", 0.5, 0.5, 0.5], ["Sn", "2g", 0, 0.5, 0.876], ["Sb", "1d", 0, 0, 0.5]], "relaxed_in": "r²SCAN", "starting_structure": "a calculated one from the Alexandria database"}, "ground_state": {"method": "r²SCAN", "program": "our DFT code", "energy_above_hull_meV_per_atom": 46, "magnetic_order": "none"}, "notes_on_the_results": {"notes": ["Within 1.5 eV of the Fermi level the density of states, per eV and atom and averaged over about 0.1 eV, is highest (0.65) at the upper end of that range. Within 1.5 eV of the Fermi level it is lowest (0.33) at +0.95 eV."]}, "run_times": {"this_property": ["Our DFT code, r²SCAN single point with density of states (10 atoms, 256 k-points, 1,372-point k-mesh for the density of states): 42 s on 16 vCPUs (AMD EPYC)."]}}